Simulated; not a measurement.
{"material": "LaGe on H-terminated diamond(110)", "family": "contacts to diamond", "design": {"semiconductor": "diamond", "face": "(110)", "contact": "LaGe", "termination": "H"}, "name": "LaGe on H-terminated diamond(110)", "semiconductor": "diamond", "semiconductor_face": "(110)", "contact": "LaGe", "contact_structure": "relaxed from COD 7222537", "contact_space_group": "Cmcm", "spin": "none, so any magnetic order is left out", "terminating_element": "H", "segregated_element": null, "method": "Periodic cells of alternating semiconductor and contact, each with two interfaces and its own orientation of the contact, which takes the strain. The learned potential PET-MAD chose each cell's endings and arrangement. Our DFT code then relaxed all but the semiconductor's middle in r²SCAN (PAW, 480 eV). A barrier joins r²SCAN's Fermi level to the bulk's HSE06 band edges through the electrostatic potential in that middle, with spin–orbit coupling in the valence edge. It and the interface energy are means of the cell's two interfaces. The interface energy is against the bulk semiconductor and the strained contact, whose strain energy is the learned potential's, at the chemical potentials given, which are in the middle of any range that is left free, and against the pure element for any added atoms. That with no reservoir has each cell at the potentials that favour it least, of those that the two crystals allow. A relaxation has settled once its forces are under 0.12 eV/Å and the next step promises under 0.03 eV, or once they are under 0.35 eV/Å and two steps have gained under 0.03 eV.", "check_against_measurements": {"summary": "This method failed its comparison with measurements on such contacts. Against published hole barriers of 38 contacts on bare or terminated diamond, it was 0.62 eV off (root mean square), and 0.31 eV too high on average. The difference between two contacts or terminations was 0.66 eV off, which ties with the 0.67 eV of predicting none. Compounds and interface energies are unchecked. That comparison came before terminated faces were made to keep their order, and a rerun of most of those cases was no better. The calculated gap is 5.30 eV, against a measured 5.47 (as quoted by Baumann and Nemanich, Journal of Applied Physics 83, 2072, 1998). So these values are this method's, and aren't known to be a real contact's.", "properties": {}}, "notes": ["with one cell, the barrier is that of the arrangement found, and another search could give a different one", "every interface is clean and at 0 K; the search lets the outer 3 to 4 Å of each crystal mix, which for a reactive metal can take up most or all of the contact, as that may be only 11 Å thick", "the search is short and can miss the lowest arrangement, and the barriers have no image lowering or band bending", "the k-mesh is shifted to leave out the zone's centre, so states at a band's very edge aren't sampled; a negative barrier means that the Fermi level lies in the band, and its size is rough", "VASP supplied the band edges' small steps from the k-mesh to the true extrema, and the spin–orbit shift", "each face has one terminating atom for each of its outer atoms, and the search favoured arrangements that keep that layer on it under the contact"], "electron_barrier_eV": 3.39, "hole_barrier_eV": 1.9, "hse06_band_gap_eV": 5.3, "interface_energy_J_per_m2": 0.24, "interface_energy_with_no_reservoir_J_per_m2": 0.52, "values_are": "means over the cells", "cells_without_a_result": 0, "barrier_standard_error_eV": 0.14, "barrier_standard_error_is": "from the 0.14 eV by which such a contact's cells usually scatter", "chemical_potentials_against_the_elements_eV": {"C": 0.0, "La": -0.95, "Ge": -0.95}, "cells": [{"contact_face": "(110)", "contact_strains_percent": [5.1, 3.4], "area_angstrom2": 53.8, "formula": "C156H24Ge12La14", "electron_barrier_eV": 3.39, "hole_barrier_eV": 1.9, "interface_energy_J_per_m2": 0.24, "rough_electron_barriers_at_the_semiconductors_upper_and_lower_faces_from_the_field_in_its_middle_eV": [3.33, 3.46], "k_mesh": [4, 4, 1], "largest_force_eV_per_angstrom": 0.259, "relaxation_settled": true, "thickest_mixed_layer_angstrom": 0.0, "contact_atoms": 26, "contact_atoms_over_3.6_angstrom_from_the_semiconductors": 24, "structure_from_the_learned_potential": {"lattice_angstrom": [[0.0, 7.121, 0.0], [-7.553, 0.0, 0.0], [3.871, 0.27, 32.746]], "species": ["Ge", "Ge", "Ge", "Ge", "La", "La", "La", "H", "H", "H", "H", "H", "H", "H", "H", "H", "H", "H", "H", "C", "C", "C", "C", "C", "C", "C", "C", "C", "C", "C", "C", "C", "C", "C", "C", "C", "C", "C", "C", "C", "C", "C", "C", "C", "C", "C", "C", "C", "C", "C", "C", "C", "C", "C", "C", "C", "C", "C", "C", "C", "C", "C", "C", "C", "C", "C", "C", "C", "C", "C", "C", "C", "C", "C", "C", "C", "C", "C", "C", "C", "C", "C", "C", "C", "C", "C", "C", "C", "C", "C", "C", "C", "C", "C", "C", "C", "C", "C", "C", "C", "C", "C", "C", "C", "C", "C", "C", "C", "C", "C", "C", "C", "C", "C", "C", "C", "C", "C", "C", "C", "C", "C", "C", "C", "C", "C", "C", "C", "C", "C", "C", "C", "C", "C", "C", "C", "C", "C", "C", "C", "C", "C", "C", "C", "C", "C", "C", "C", "C", "C", "C", "C", "C", "C", "C", "C", "C", "C", "C", "C", "C", "C", "C", "C", "C", "C", "C", "C", "C", "C", "C", "C", "C", "C", "C", "H", "H", "H", "H", "H", "H", "H", "H", "H", "H", "H", "H", "La", "La", "La", "Ge", "Ge", "Ge", "Ge", "La", "La", "La", "La", "Ge", "Ge", "Ge", "Ge", "La", "La", "La", "La"], "cartesian_positions_angstrom": [[-1.715, 0.7, -12.075], [-1.707, 3.459, -12.076], [-5.868, 6.97, -11.017], [-5.862, 4.317, -11.012], [-3.839, 2.076, -10.459], [-0.882, 5.65, -10.027], [-0.031, 2.075, -9.82], [-5.033, 6.786, -7.83], [-2.52, 6.812, -7.823], [-3.785, 4.76, -7.825], [-6.27, 4.768, -7.826], [-2.503, 3.247, -7.823], [-3.77, 1.169, -7.808], [-5.028, 3.269, -7.817], [-7.526, 6.843, -7.808], [-1.3, 1.151, -7.803], [-6.232, 1.16, -7.796], [-1.268, 4.672, -7.762], [-7.533, 3.353, -7.757], [-2.515, 6.2, -6.901], [-5.029, 6.208, -6.901], [-3.775, 5.353, -6.902], [-6.278, 1.803, -6.896], [-3.767, 1.802, -6.898], [-7.539, 6.206, -6.896], [-1.251, 1.799, -6.898], [-5.022, 2.655, -6.902], [-6.283, 5.356, -6.9], [-7.542, 2.648, -6.894], [-2.508, 2.649, -6.892], [-1.249, 5.36, -6.89], [-2.514, -0.001, -5.672], [-3.769, 0.887, -5.668], [-5.026, 0.0, -5.671], [-7.548, 0.003, -5.665], [-1.255, 0.883, -5.664], [-3.772, 4.448, -5.667], [-6.287, 0.884, -5.666], [-5.029, 3.561, -5.668], [-6.285, 4.448, -5.667], [-2.516, 3.562, -5.665], [-1.253, 4.442, -5.66], [-7.543, 3.561, -5.66], [-2.514, 2.67, -4.402], [-5.031, 6.235, -4.405], [-6.288, 5.34, -4.405], [-3.774, 1.78, -4.405], [-7.55, 6.23, -4.403], [-2.516, 6.231, -4.405], [-5.032, 2.672, -4.404], [-6.291, 1.779, -4.405], [-3.775, 5.339, -4.406], [-1.255, 1.779, -4.404], [-1.257, 5.339, -4.404], [-7.55, 2.671, -4.403], [0.0, 0.0, -3.147], [-1.259, 4.451, -3.147], [0.0, 3.561, -3.147], [-1.259, 0.89, -3.147], [-5.036, 0.0, -3.147], [-6.294, 4.451, -3.147], [-5.036, 3.561, -3.147], [-6.294, 0.89, -3.147], [-2.518, 0.0, -3.147], [-3.777, 4.451, -3.147], [-2.518, 3.561, -3.147], [-3.777, 0.89, -3.147], [-6.294, 1.78, -1.888], [0.0, 6.231, -1.888], [-6.294, 5.341, -1.888], [0.0, 2.67, -1.888], [-3.777, 1.78, -1.888], [-5.036, 6.231, -1.888], [-3.777, 5.341, -1.888], [-5.036, 2.67, -1.888], [-1.259, 1.78, -1.888], [-2.518, 6.231, -1.888], [-1.259, 5.341, -1.888], [-2.518, 2.67, -1.888], [-5.036, 3.561, -0.629], [-6.294, 0.89, -0.629], [-5.036, 0.0, -0.629], [-6.294, 4.451, -0.629], [-2.518, 3.561, -0.629], [-3.777, 0.89, -0.629], [-2.518, 0.0, -0.629], [-3.777, 4.451, -0.629], [0.0, 3.561, -0.629], [-1.259, 0.89, -0.629], [0.0, 0.0, -0.629], [-1.259, 4.451, -0.629], [-3.777, 5.341, 0.629], [-5.036, 2.67, 0.629], [-3.777, 1.78, 0.629], [-5.036, 6.231, 0.629], [-1.259, 5.341, 0.629], [-2.518, 2.67, 0.629], [-1.259, 1.78, 0.629], [-2.518, 6.231, 0.629], [-6.294, 5.341, 0.629], [-7.553, 2.67, 0.629], [-6.294, 1.78, 0.629], [-7.553, 6.231, 0.629], [-2.518, 0.0, 1.888], [-3.777, 4.451, 1.888], [-2.518, 3.561, 1.888], [-3.777, 0.89, 1.888], [0.0, 0.0, 1.888], [-1.259, 4.451, 1.888], [0.0, 3.561, 1.888], [-1.259, 0.89, 1.888], [-5.036, 0.0, 1.888], [-6.294, 4.451, 1.888], [-5.036, 3.561, 1.888], [-6.294, 0.89, 1.888], [-1.259, 1.78, 3.147], [-2.518, 6.231, 3.147], [-1.259, 5.341, 3.147], [-2.518, 2.67, 3.147], [-6.294, 1.78, 3.147], [-7.553, 6.231, 3.147], [-6.294, 5.341, 3.147], [-7.553, 2.67, 3.147], [-3.777, 1.78, 3.147], [-5.036, 6.231, 3.147], [-3.777, 5.341, 3.147], [-5.036, 2.67, 3.147], [0.001, 3.559, 4.402], [-1.256, 4.453, 4.402], [-2.519, -0.0, 4.402], [-2.515, 3.561, 4.403], [-6.294, 4.452, 4.403], [-6.293, 0.888, 4.401], [-3.775, 4.45, 4.402], [-5.035, 3.56, 4.405], [-5.034, -0.0, 4.404], [-3.776, 0.89, 4.404], [0.001, 0.0, 4.404], [-1.26, 0.888, 4.402], [0.004, 2.666, 5.656], [-1.259, 5.346, 5.656], [-6.294, 5.343, 5.659], [-2.514, 2.67, 5.658], [-3.772, 1.783, 5.66], [-5.034, 6.228, 5.661], [-2.516, 6.232, 5.658], [-3.774, 5.344, 5.657], [-6.292, 1.778, 5.659], [-1.257, 1.782, 5.658], [-7.552, 6.229, 5.659], [-5.034, 2.665, 5.661], [-1.259, 4.451, 6.909], [0.002, 3.564, 6.911], [-3.778, 4.451, 6.917], [-6.29, 4.449, 6.919], [-2.515, 0.007, 6.918], [0.001, 0.004, 6.917], [-2.519, 3.564, 6.918], [-1.255, 0.888, 6.919], [-3.775, 0.89, 6.922], [-5.03, 0.003, 6.923], [-6.289, 0.884, 6.922], [-5.034, 3.56, 6.92], [-3.777, 5.356, 8.154], [-7.55, 2.65, 8.145], [-1.258, 5.363, 8.148], [-6.289, 5.359, 8.152], [-5.031, 6.212, 8.154], [-7.546, 6.212, 8.154], [-1.261, 1.803, 8.15], [-2.521, 6.213, 8.154], [-2.518, 2.655, 8.151], [-5.03, 2.653, 8.155], [-3.774, 1.8, 8.155], [-6.289, 1.801, 8.158], [-1.265, 4.659, 9.01], [-7.53, 3.338, 9.017], [-7.491, 6.862, 9.056], [-2.552, 6.851, 9.059], [-3.759, 4.744, 9.069], [-1.279, 1.172, 9.066], [-5.024, 6.845, 9.064], [-5.019, 3.243, 9.08], [-6.287, 4.761, 9.084], [-2.529, 3.24, 9.078], [-6.275, 1.192, 9.083], [-3.767, 1.217, 9.082], [-1.15, 5.914, 11.092], [-0.286, 2.34, 11.299], [-4.893, 5.912, 11.729], [-2.87, 3.668, 12.265], [-2.862, 1.021, 12.277], [-7.025, 4.529, 13.339], [-7.017, 0.166, 13.338], [-4.913, 2.348, 14.095], [-2.322, 5.906, 14.704], [-1.249, 2.351, 14.978], [-6.192, 5.909, 15.958], [-3.703, 0.857, 16.642], [-3.702, 3.84, 16.643], [-1.15, 4.416, 17.369], [-1.154, 0.287, 17.368], [-6.223, 2.349, 18.054], [-3.604, 5.91, 19.025], [-2.53, 2.352, 19.305], [0.056, 5.912, 19.916]]}, "structure_relaxed_in_r2scan": {"lattice_angstrom": [[0.0, 7.121, 0.0], [-7.553, 0.0, 0.0], [3.847, 0.214, 33.727]], "species": ["Ge", "Ge", "Ge", "Ge", "La", "La", "La", "H", "H", "H", "H", "H", "H", "H", "H", "H", "H", "H", "H", "C", "C", "C", "C", "C", "C", "C", "C", "C", "C", "C", "C", "C", "C", "C", "C", "C", "C", "C", "C", "C", "C", "C", "C", "C", "C", "C", "C", "C", "C", "C", "C", "C", "C", "C", "C", "C", "C", "C", "C", "C", "C", "C", "C", "C", "C", "C", "C", "C", "C", "C", "C", "C", "C", "C", "C", "C", "C", "C", "C", "C", "C", "C", "C", "C", "C", "C", "C", "C", "C", "C", "C", "C", "C", "C", "C", "C", "C", "C", "C", "C", "C", "C", "C", "C", "C", "C", "C", "C", "C", "C", "C", "C", "C", "C", "C", "C", "C", "C", "C", "C", "C", "C", "C", "C", "C", "C", "C", "C", "C", "C", "C", "C", "C", "C", "C", "C", "C", "C", "C", "C", "C", "C", "C", "C", "C", "C", "C", "C", "C", "C", "C", "C", "C", "C", "C", "C", "C", "C", "C", "C", "C", "C", "C", "C", "C", "C", "C", "C", "C", "C", "C", "C", "C", "C", "C", "H", "H", "H", "H", "H", "H", "H", "H", "H", "H", "H", "H", "La", "La", "La", "Ge", "Ge", "Ge", "Ge", "La", "La", "La", "La", "Ge", "Ge", "Ge", "Ge", "La", "La", "La", "La"], "cartesian_positions_angstrom": [[-1.628, 0.74, -12.761], [-1.629, 3.496, -12.753], [-5.86, 6.959, -11.422], [-5.878, 4.383, -11.432], [-3.802, 2.115, -11.157], [-1.048, 5.69, -10.745], [0.013, 2.105, -10.45], [-5.035, 6.79, -7.828], [-2.517, 6.803, -7.817], [-3.773, 4.772, -7.824], [-6.278, 4.773, -7.835], [-2.513, 3.232, -7.821], [-3.769, 1.212, -7.822], [-5.036, 3.246, -7.824], [-7.544, 6.8, -7.822], [-1.279, 1.215, -7.814], [-6.277, 1.199, -7.815], [-1.259, 4.759, -7.815], [-7.553, 3.264, -7.806], [-2.513, 6.207, -6.896], [-5.031, 6.209, -6.901], [-3.771, 5.358, -6.901], [-6.292, 1.803, -6.898], [-3.775, 1.803, -6.898], [-7.547, 6.209, -6.896], [-1.26, 1.803, -6.886], [-5.034, 2.654, -6.904], [-6.288, 5.354, -6.909], [-7.552, 2.65, -6.893], [-2.517, 2.654, -6.89], [-1.254, 5.36, -6.893], [-2.512, -0.002, -5.665], [-3.769, 0.888, -5.668], [-5.028, 0.003, -5.672], [-7.55, 0.002, -5.667], [-1.256, 0.888, -5.66], [-3.773, 4.45, -5.668], [-6.29, 0.886, -5.668], [-5.031, 3.566, -5.672], [-6.29, 4.449, -5.669], [-2.514, 3.567, -5.661], [-1.253, 4.448, -5.665], [-7.549, 3.564, -5.664], [-2.511, 2.67, -4.403], [-5.038, 6.232, -4.408], [-6.297, 5.34, -4.406], [-3.771, 1.782, -4.405], [-7.554, 6.23, -4.405], [-2.519, 6.227, -4.403], [-5.032, 2.672, -4.408], [-6.289, 1.78, -4.407], [-3.779, 5.342, -4.405], [-1.252, 1.782, -4.401], [-1.259, 5.342, -4.406], [-7.547, 2.669, -4.404], [0.0, 0.0, -3.147], [-1.259, 4.451, -3.147], [0.0, 3.561, -3.147], [-1.259, 0.89, -3.147], [-5.036, 0.0, -3.147], [-6.294, 4.451, -3.147], [-5.036, 3.561, -3.147], [-6.294, 0.89, -3.147], [-2.518, 0.0, -3.147], [-3.777, 4.451, -3.147], [-2.518, 3.561, -3.147], [-3.777, 0.89, -3.147], [-6.294, 1.78, -1.888], [0.0, 6.231, -1.888], [-6.294, 5.341, -1.888], [0.0, 2.67, -1.888], [-3.777, 1.78, -1.888], [-5.036, 6.231, -1.888], [-3.777, 5.341, -1.888], [-5.036, 2.67, -1.888], [-1.259, 1.78, -1.888], [-2.518, 6.231, -1.888], [-1.259, 5.341, -1.888], [-2.518, 2.67, -1.888], [-5.036, 3.561, -0.629], [-6.294, 0.89, -0.629], [-5.036, 0.0, -0.629], [-6.294, 4.451, -0.629], [-2.518, 3.561, -0.629], [-3.777, 0.89, -0.629], [-2.518, 0.0, -0.629], [-3.777, 4.451, -0.629], [0.0, 3.561, -0.629], [-1.259, 0.89, -0.629], [0.0, 0.0, -0.629], [-1.259, 4.451, -0.629], [-3.777, 5.341, 0.629], [-5.036, 2.67, 0.629], [-3.777, 1.78, 0.629], [-5.036, 6.231, 0.629], [-1.259, 5.341, 0.629], [-2.518, 2.67, 0.629], [-1.259, 1.78, 0.629], [-2.518, 6.231, 0.629], [-6.294, 5.341, 0.629], [-7.553, 2.67, 0.629], [-6.294, 1.78, 0.629], [-7.553, 6.231, 0.629], [-2.518, 0.0, 1.888], [-3.777, 4.451, 1.888], [-2.518, 3.561, 1.888], [-3.777, 0.89, 1.888], [0.0, 0.0, 1.888], [-1.259, 4.451, 1.888], [0.0, 3.561, 1.888], [-1.259, 0.89, 1.888], [-5.036, 0.0, 1.888], [-6.294, 4.451, 1.888], [-5.036, 3.561, 1.888], [-6.294, 0.89, 1.888], [-1.259, 1.78, 3.147], [-2.518, 6.231, 3.147], [-1.259, 5.341, 3.147], [-2.518, 2.67, 3.147], [-6.294, 1.78, 3.147], [-7.553, 6.231, 3.147], [-6.294, 5.341, 3.147], [-7.553, 2.67, 3.147], [-3.777, 1.78, 3.147], [-5.036, 6.231, 3.147], [-3.777, 5.341, 3.147], [-5.036, 2.67, 3.147], [-0.0, 3.559, 4.41], [-1.259, 4.452, 4.409], [-2.521, 0.002, 4.404], [-2.517, 3.56, 4.41], [-6.294, 4.45, 4.408], [-6.296, 0.89, 4.406], [-3.777, 4.451, 4.408], [-5.036, 3.557, 4.41], [-5.036, 0.0, 4.407], [-3.779, 0.891, 4.406], [-0.002, 0.001, 4.408], [-1.26, 0.89, 4.407], [-0.005, 2.673, 5.671], [-1.26, 5.343, 5.667], [-6.294, 5.343, 5.665], [-2.521, 2.671, 5.67], [-3.779, 1.778, 5.666], [-5.034, 6.233, 5.667], [-2.516, 6.24, 5.669], [-3.774, 5.344, 5.667], [-6.3, 1.777, 5.666], [-1.262, 1.777, 5.667], [-7.554, 6.236, 5.668], [-5.039, 2.667, 5.671], [-1.264, 4.45, 6.928], [-0.003, 3.568, 6.928], [-3.782, 4.452, 6.929], [-6.294, 4.447, 6.924], [-2.522, 0.008, 6.933], [0.002, 0.008, 6.93], [-2.524, 3.568, 6.93], [-1.26, 0.887, 6.931], [-3.78, 0.891, 6.931], [-5.036, 0.004, 6.93], [-6.292, 0.891, 6.934], [-5.037, 3.563, 6.929], [-3.776, 5.358, 8.166], [-7.557, 2.653, 8.155], [-1.267, 5.359, 8.16], [-6.302, 5.358, 8.154], [-5.039, 6.206, 8.158], [-7.559, 6.21, 8.155], [-1.262, 1.799, 8.164], [-2.522, 6.216, 8.166], [-2.518, 2.657, 8.164], [-5.037, 2.65, 8.16], [-3.775, 1.8, 8.166], [-6.298, 1.802, 8.165], [-1.272, 4.736, 9.066], [-7.55, 3.255, 9.076], [-7.535, 6.807, 9.079], [-2.539, 6.822, 9.083], [-3.773, 4.76, 9.084], [-1.271, 1.209, 9.092], [-5.043, 6.8, 9.08], [-5.033, 3.238, 9.082], [-6.312, 4.78, 9.087], [-2.527, 3.235, 9.093], [-6.289, 1.203, 9.087], [-3.77, 1.224, 9.095], [-1.19, 5.906, 11.561], [-0.121, 2.315, 11.848], [-4.926, 5.888, 12.227], [-2.866, 3.624, 12.496], [-2.885, 1.047, 12.494], [-7.086, 4.508, 13.837], [-7.083, 0.148, 13.849], [-4.962, 2.333, 14.412], [-2.4, 5.895, 15.075], [-1.231, 2.329, 15.402], [-6.083, 5.89, 16.378], [-3.775, 0.969, 17.013], [-3.773, 3.695, 17.013], [-1.104, 4.526, 17.774], [-1.101, 0.134, 17.777], [-6.35, 2.33, 18.421], [-3.652, 5.894, 19.384], [-2.487, 2.33, 19.711], [0.084, 5.888, 20.381]]}}], "notes_on_the_results": {"notes": ["the search could add or remove atoms at the chemical potentials given, as if from a reservoir, and the interface energy includes what that gained; had the two crystals been their only source, with pure elements left over, the same cells would give 0.52 J/m², or less if those elements reacted in turn"]}, "run_times": ["structure search with the learned potential PET-MAD (206 atoms): 1,592 s on 16 vCPUs (AMD EPYC).", "r²SCAN relaxation in our DFT code (206 atoms): 383 s on 16 vCPUs (Intel Xeon).", "r²SCAN single point in our DFT code (206 atoms): 401 s on 16 vCPUs (Intel Xeon)."]}